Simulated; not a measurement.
{"series": "Guests put into the same voids of amorphous Ta₄N, in which only the guest changes", "guest": "Zn", "host": "amorphous Ta₄N", "what": "One extra Zn atom, put in turn into each cell's roomiest void and the roomiest that lies 4.5 Å or more from that, and the lowest way that was found out of the place in which it comes to rest. That can be the site of a host atom, which it has pushed away. These are single hops, often uphill or with neighbours moving too, and not a path across the film.", "method": "Plane-wave PAW DFT in our DFT code, in neutral cells at the host's own lattice, with a Gaussian smearing of 0.1 eV and no vibrational terms. r²SCAN relaxed the atoms to about 0.025 eV/Å, and ran climbing-image elastic bands to 0.06, at the one k-point (¼, ¼, ¼) and without the program's default test that a top has only one unstable direction. Its energies are single points with a search for lower electronic states, on a shifted 2×2×2 mesh, with a smooth cutoff centred on 510 eV, and are extrapolated to no smearing. PBEsol and RPBE have the same structures, scaled to the host's volume in that functional, with no relaxation or search of their own, so a very low barrier can come out negative. They start from r²SCAN's state, or for a foreign guest from V to Ni afresh, with a moment on it.", "search": "The learned potential PET-MAD-S 1.6 let the guest fall, up to six times, to any lower state that it found within 2 Å or behind a barrier under 0.3 eV. It then pulled it in up to 16 directions until it rested in a well 2 Å or more away, and relaxed up to six of those paths. r²SCAN ran up to four of the lowest. From r²SCAN's start, another learned potential then made bands to up to 32 points around the guest, and r²SCAN ran up to three of the lowest. Where r²SCAN met a lower start, both searches proposed again from there, for up to six rounds in all. r²SCAN's lowest band from the last start that moves the guest 1.8 Å or more is given, with any that ends in a well preferred.", "definitions": "The solution energy is the cell's with the guest, less the host's and that of an atom of the guest's element. Where the host relaxed to a lower state once the guest was taken out, that state is the reference (host_settled_by_eV). The barrier is the path's top over its start, and the top over the element is the sum of those two. Any settling of the glass along the path counts in its top and end. An element's reference is its crystal, relaxed in each functional: hexagonal close-packed Zn. A rate is (kT/h) exp(−barrier/kT), with that prefactor assumed, for a guest that is already at the start. It ignores the hop back, and so is no rate of diffusion. Neighbours lie within 0.45 Å of the sum of the two covalent radii. Charges and volumes are Bader's, and are null where the program warned of unstable basins at or beside the guest, and for Be, whose charges proved erratic. Moments are Hirshfeld's, and in a host that is otherwise no magnet a small one on the cell alone may be an artefact. atoms_near lists those within 3.6 Å of the guest, by their x, y and z from it in Å. band is at the one k-point, and gives each image's distance of the guest from its start in Å, and its energy in eV. Of the other bands, an unfinished one was usually stopped as too high, so its top is no saddle, and one to no well ends under 0.05 eV below its top. band's_warnings are the program's own codes. estimated_change_at_a_relaxed_volume_eV comes from the pressures and the bulk modulus, and isn't included in any value.", "lab_check": "This missed its check. It rests on three loose measurements of Cu's activation energy, with a mark of 25% on average. The last probably includes the energy of solution, and our mean top over the element is 58% under it. We found no value that we could use for amorphous Ta–N, Ta–Si–N, Ti–Si–N, W–N or a carbide. In 32 scored cases in metallic glasses the same barrier was on average 53% off, and too low in all. So these single hops' barriers and rates shouldn't be taken for those of long-range diffusion. No solution energy was checked.", "known_errors": "Sites differ, so in nitrides and carbides a case's mean solution energy has a standard error of about 0.24 eV (34% of its typical size), and its mean barrier one of 0.23 eV (18%). In other hosts those are 0.16 eV (26%) and 0.18 eV (16%). A missed path leaves a barrier too high, and a missed site leaves a solution energy too high and usually its barrier too low. A settling of the glass that no run exposed counts as binding, and leaves a solution energy too low. The later rounds of the search lowered the first round's top by over 0.1 eV in 161 of 791 voids. In 5% of hops the motion across the top is chiefly the host's, so the barrier of the guest's own step may differ. In 15 cases, a search twice as hard from another seed moved 90 solution energies by a mean of 0.24 eV (31% of their mean size): 22 down and 14 up by over 0.1 eV, and at worst by 2.0. It moved 88 barriers by a mean of 0.29 eV (22% of their mean size): 22 down and 24 up by over 0.1 eV, and at worst by 2.5. It moved those 15 cases' mean barriers by a mean of 0.16 eV (12% of their mean size). Going from the one k-point to the mesh moved 1309 barriers of voids and vacancies by a mean of 0.05 eV (5% of their mean size), and a 3×3×3 mesh then moved 16 voids' barriers by a mean of 0.02 eV (1% of their mean size). VASP's r²SCAN, on the same structures, differed from 23 barriers by a mean of 0.005 eV (0.5% of their mean size). The test of a top's order left 13 voids' barriers unchanged, 12 of them in metallic glasses. Three more, in trial cells of nitrides, gave no comparison, as the repeat found a lower start. No larger cell was tried.", "the_host": {"cells": "3 periodic cells with no surface, chosen from four or five for a low energy and no strong Bragg peak, though so small a cell can be partly ordered or demixed. Learned potentials quenched them from the melt (NEP89, under 1 GPa, at about 200 K/ps; PET-MAD-S 1.6 at about 300 K/ps), with springs to keep hot anions from pairing. The learned PET-MAD-S 1.6 annealed each briefly and kept whichever of 650 or more local disturbances, swaps of unlike atoms among them, lowered it, and r²SCAN relaxed it to about zero stress. Such a glass can still settle further, and a deposited film can be more porous, less pure or crystalline.", "atoms_in_a_cell": {"N": 20, "Ta": 80}, "in_r²SCAN_without_spin": {"density_g_cm3": 15.5, "one_cell's_rough_bulk_modulus_GPa": 220, "states_at_the_Fermi_level_per_eV_and_atom": 0.56, "mean_Bader_charges_e": {"N": -1.79, "Ta": 0.45}}}, "over_the_voids": {"solution_energy_eV": {"count": 6, "mean": {"r²SCAN": -0.19, "PBEsol": -0.22, "RPBE": -0.02}, "r²SCAN's_range": [-1.32, 1.15], "r²SCAN's_standard_error": 0.37, "methods'_agreement_beyond_0.05_eV": {"on_each_member's_sign": {"agree": 5, "disagree": 0, "too_close_to_tell": 1}, "on_each_pair's_order": {"agree": 14, "disagree": 0, "too_close_to_tell": 1}}}, "barrier_eV": {"count": 6, "mean": {"r²SCAN": 2.44, "PBEsol": 2.39, "RPBE": 2.24}, "r²SCAN's_range": [0.73, 3.36], "r²SCAN's_standard_error": 0.38, "methods'_agreement_beyond_0.05_eV": {"on_each_member's_sign": {"agree": 6, "disagree": 0}, "on_each_pair's_order": {"agree": 14, "disagree": 0, "too_close_to_tell": 1}}}, "top_over_the_element_eV": {"count": 6, "mean": {"r²SCAN": 2.25, "PBEsol": 2.17, "RPBE": 2.22}, "r²SCAN's_range": [1.81, 3.18], "r²SCAN's_standard_error": 0.21, "methods'_agreement_beyond_0.05_eV": {"on_each_member's_sign": {"agree": 6, "disagree": 0}, "on_each_pair's_order": {"agree": 13, "disagree": 0, "too_close_to_tell": 2}}}}, "voids": [{"cell": 1, "solution_energy_eV": {"r²SCAN": -0.62, "PBEsol": -0.69, "RPBE": -0.48}, "barrier_eV": {"r²SCAN": 2.43, "PBEsol": 2.36, "RPBE": 2.25}, "top_over_the_element_eV": {"r²SCAN": 1.81, "PBEsol": 1.67, "RPBE": 1.77}, "end_over_start_eV": {"r²SCAN": 1.17, "PBEsol": 1.05, "RPBE": 1.14}, "log10_of_the_hop's_rate_per_s": {"100 °C": {"r²SCAN": -20.0, "PBEsol": -19.0, "RPBE": -17.5, "spread": 2.5}, "400 °C": {"r²SCAN": -5.1, "PBEsol": -4.5, "RPBE": -3.7, "spread": 1.4}}, "in_r²SCAN": {"start's_distance_from_the_void_Å": 0.8, "at_the_start": {"neighbours": {"Ta": {"count": 11, "shortest_Å": 2.58, "mean_Å": 2.88}}, "charge_e": -0.8, "volume_Å³": 15.7, "moment_μB": 0.0}, "host_atoms_displaced_over_1_Å_at_the_start": {"N": 2}, "rise_in_the_cell's_pressure_on_insertion_GPa": 1.47, "estimated_change_at_a_relaxed_volume_eV": {"solution_energy": -0.05, "barrier": -0.05}, "at_the_top": {"neighbours": {"Ta": {"count": 9, "shortest_Å": 2.5, "mean_Å": 2.9}}, "charge_e": -0.71, "volume_Å³": 17.0, "moment_μB": 0.0}, "moving_most_across_the_top": "the guest", "at_the_end": {"neighbours": {"Ta": {"count": 9, "shortest_Å": 2.51, "mean_Å": 2.77}}, "charge_e": -0.8, "volume_Å³": 15.5, "moment_μB": 0.0}, "jump_Å": 3.18, "neighbours_left_behind": 7, "other_atoms_that_moved_over_1_Å": ["N 1.9", "Ta 1.4", "N 1.3", "Ta 1.2", "Ta 1.2", "Ta 1.0", "Ta 1.0"], "band": [[0.0, 0.0], [0.1, 0.38], [0.1, 0.65], [0.1, 0.76], [0.2, 0.83], [0.4, 1.41], [1.3, 2.1], [2.2, 2.44], [3.1, 1.96], [3.2, 1.56], [3.2, 1.07]], "other_bands'_tops_eV": ["2.60", "2.76", "3.39 (unfinished)", "3.46 (unfinished)"], "moved_with_spin": false, "rise_in_the_cell's_pressure_from_start_to_top_GPa": 0.66}}, {"cell": 1, "solution_energy_eV": {"PBEsol": -0.32, "RPBE": -0.02}, "barrier_eV": {"PBEsol": 2.29, "RPBE": 2.19}, "top_over_the_element_eV": {"PBEsol": 1.97, "RPBE": 2.17}, "end_over_start_eV": {"r²SCAN": 0.61, "PBEsol": 0.49, "RPBE": 0.5}, "log10_of_the_hop's_rate_per_s": {"100 °C": {"r²SCAN": -19.2, "PBEsol": -18.1, "RPBE": -16.7, "spread": 2.5}, "400 °C": {"r²SCAN": -4.6, "PBEsol": -4.0, "RPBE": -3.3, "spread": 1.3}}, "in_r²SCAN": {"start's_distance_from_the_void_Å": 0.8, "at_the_start": {"neighbours": {"Ta": {"count": 9, "shortest_Å": 2.53, "mean_Å": 2.72}}, "charge_e": -0.94, "volume_Å³": 15.3, "moment_μB": 0.0, "atoms_near": "Ta 2.21 0.53 -1.11; Ta -1.66 -1.46 1.32; Ta -0.24 2.20 -1.32; Ta 1.08 0.42 2.38; Ta -1.48 1.82 1.22; Ta 0.31 -2.48 -0.96; Ta -0.62 -0.59 -2.66; Ta -2.71 0.17 -0.74; N 0.10 -2.72 1.11; N 2.29 -1.75 -1.31; Ta 2.39 -1.93 0.83; N -2.49 2.20 -1.06; Ta 2.05 2.73 0.83"}, "host_atoms_displaced_over_1_Å_at_the_start": {}, "rise_in_the_cell's_pressure_on_insertion_GPa": 1.1, "estimated_change_at_a_relaxed_volume_eV": {"solution_energy": -0.03, "barrier": -0.05}, "at_the_top": {"neighbours": {"Ta": {"count": 9, "shortest_Å": 2.46, "mean_Å": 2.76}}, "charge_e": -0.9, "volume_Å³": 15.8, "moment_μB": 0.0}, "moving_most_across_the_top": "the guest", "at_the_end": {"neighbours": {"Ta": {"count": 10, "shortest_Å": 2.62, "mean_Å": 2.81}}, "charge_e": -0.77, "volume_Å³": 15.3, "moment_μB": 0.0}, "jump_Å": 2.78, "neighbours_left_behind": 4, "other_atoms_that_moved_over_1_Å": ["Ta 2.4", "Ta 2.4", "Ta 1.4"], "band": [[0.0, 0.0], [0.1, 0.18], [0.0, 0.0], [0.1, 0.51], [0.1, 1.36], [0.7, 2.02], [1.4, 2.21], [2.0, 1.4], [2.6, 0.64], [2.8, 0.4], [2.8, 0.65]], "band's_warnings": ["neb_end_point"], "other_bands'_tops_eV": ["2.51", "2.51", "2.44 (unfinished)", "2.51 (unfinished)", "3.25 (unfinished)"], "moved_with_spin": false, "rise_in_the_cell's_pressure_from_start_to_top_GPa": 0.74}}, {"cell": 2, "solution_energy_eV": {"r²SCAN": 0.54, "PBEsol": 0.32, "RPBE": 0.59}, "barrier_eV": {"r²SCAN": 2.64, "PBEsol": 2.83, "RPBE": 2.54}, "top_over_the_element_eV": {"r²SCAN": 3.18, "PBEsol": 3.16, "RPBE": 3.13}, "end_over_start_eV": {"r²SCAN": 2.11, "PBEsol": 2.27, "RPBE": 2.09}, "log10_of_the_hop's_rate_per_s": {"100 °C": {"r²SCAN": -22.7, "PBEsol": -25.4, "RPBE": -21.4, "spread": 4.0}, "400 °C": {"r²SCAN": -6.6, "PBEsol": -8.1, "RPBE": -5.8, "spread": 2.3}}, "in_r²SCAN": {"start's_distance_from_the_void_Å": 0.5, "at_the_start": {"neighbours": {"N": {"count": 1, "shortest_Å": 2.29, "mean_Å": 2.29}, "Ta": {"count": 8, "shortest_Å": 2.59, "mean_Å": 2.76}}, "charge_e": -0.38, "volume_Å³": 14.0, "moment_μB": 0.0, "atoms_near": "N -1.72 0.27 -1.48; Ta 2.03 -0.85 1.38; Ta -2.34 1.11 0.58; Ta -1.85 -1.80 -0.69; Ta 2.19 1.04 -1.14; Ta 1.34 -1.78 -1.52; Ta -0.18 2.62 -0.79; N 1.02 0.03 -2.57; N -1.18 1.22 2.28; Ta -0.92 -1.01 2.49; N 2.35 1.17 1.28; Ta 0.79 1.26 2.84; N -2.75 -1.03 1.32; N 0.88 -2.33 2.38; Ta -0.74 -0.83 -3.28; Ta 0.06 -3.45 0.70"}, "host_atoms_displaced_over_1_Å_at_the_start": {}, "rise_in_the_cell's_pressure_on_insertion_GPa": 1.13, "estimated_change_at_a_relaxed_volume_eV": {"solution_energy": -0.03, "barrier": -0.15}, "at_the_top": {"neighbours": {"N": {"count": 2, "shortest_Å": 1.9, "mean_Å": 2.04}, "Ta": {"count": 9, "shortest_Å": 2.43, "mean_Å": 2.83}}, "charge_e": -0.05, "volume_Å³": 12.9, "moment_μB": 0.0, "atoms_near": "N -1.19 0.92 1.17; N 2.07 -0.16 -0.63; Ta 0.84 -1.35 -1.84; Ta -0.89 -1.77 1.66; Ta -1.48 2.19 -0.53; Ta 1.42 1.78 -1.47; Ta -2.79 -0.27 0.23; Ta 0.47 2.44 1.38; Ta 2.04 -1.88 0.62; Ta 2.95 0.93 0.91; Ta -1.73 -2.63 -1.10; Ta -2.14 -0.29 -2.73; N -0.41 2.81 -2.16"}, "moving_most_across_the_top": "the guest", "at_the_end": {"neighbours": {"N": {"count": 1, "shortest_Å": 1.97, "mean_Å": 1.97}, "Ta": {"count": 8, "shortest_Å": 2.43, "mean_Å": 2.73}}, "charge_e": -0.3, "volume_Å³": 13.4, "moment_μB": 0.0}, "jump_Å": 3.04, "neighbours_left_behind": 6, "other_atoms_that_moved_over_1_Å": ["Ta 1.5"], "band": [[0.0, 0.0], [0.1, 0.51], [0.1, 0.65], [0.1, 0.28], [0.7, 0.14], [1.4, 0.42], [1.6, 0.86], [1.9, 2.04], [2.3, 2.55], [2.8, 2.26], [3.0, 2.08]], "other_bands'_tops_eV": ["3.14 (unfinished)", "3.17 (unfinished)", "3.67 (unfinished)"], "moved_with_spin": false, "rise_in_the_cell's_pressure_from_start_to_top_GPa": 1.71}}, {"cell": 2, "solution_energy_eV": {"r²SCAN": -1.32, "PBEsol": -1.22, "RPBE": -1.04}, "barrier_eV": {"r²SCAN": 3.36, "PBEsol": 3.15, "RPBE": 3.05}, "top_over_the_element_eV": {"r²SCAN": 2.05, "PBEsol": 1.93, "RPBE": 2.01}, "end_over_start_eV": {"r²SCAN": 3.18, "PBEsol": 3.04, "RPBE": 2.89}, "log10_of_the_hop's_rate_per_s": {"100 °C": {"r²SCAN": -32.5, "PBEsol": -29.7, "RPBE": -28.4, "spread": 4.1}, "400 °C": {"r²SCAN": -12.0, "PBEsol": -10.5, "RPBE": -9.7, "spread": 2.3}}, "in_r²SCAN": {"start's_distance_from_the_void_Å": 0.2, "at_the_start": {"neighbours": {"Ta": {"count": 10, "shortest_Å": 2.54, "mean_Å": 2.75}}, "charge_e": -0.96, "volume_Å³": 15.1, "moment_μB": 0.0, "atoms_near": "Ta 1.96 -0.20 -1.62; Ta -2.27 -0.77 0.92; Ta -0.95 1.95 1.52; Ta -0.34 -2.36 -1.17; Ta 2.10 1.05 1.32; Ta 0.65 2.56 -0.55; Ta -2.25 1.23 -0.95; Ta 1.58 -1.94 1.11; Ta 0.37 -0.34 3.05; Ta -0.37 0.88 -2.94"}, "host_atoms_displaced_over_1_Å_at_the_start": {}, "rise_in_the_cell's_pressure_on_insertion_GPa": 1.3, "estimated_change_at_a_relaxed_volume_eV": {"solution_energy": -0.04, "barrier": -0.08}, "at_the_top": {"neighbours": {"Ta": {"count": 9, "shortest_Å": 2.51, "mean_Å": 2.81}}, "charge_e": -0.9, "volume_Å³": 16.6, "moment_μB": 0.0}, "moving_most_across_the_top": "the guest", "at_the_end": {"neighbours": {"Ta": {"count": 9, "shortest_Å": 2.48, "mean_Å": 2.73}}, "charge_e": -1.0, "volume_Å³": 16.4, "moment_μB": 0.0}, "jump_Å": 3.0, "neighbours_left_behind": 6, "other_atoms_that_moved_over_1_Å": ["Ta 2.1", "Ta 1.8"], "band": [[0.0, 0.0], [0.1, 0.6], [0.4, 1.71], [0.8, 2.48], [1.7, 3.2], [2.3, 3.4], [3.0, 3.27]], "other_bands'_tops_eV": ["3.40", "3.72 (unfinished)", "3.76 (unfinished)", "3.92 (unfinished)", "3.92 (unfinished)"], "moved_with_spin": false, "rise_in_the_cell's_pressure_from_start_to_top_GPa": 1.02}}, {"cell": 3, "solution_energy_eV": {"r²SCAN": -0.65, "PBEsol": -0.54, "RPBE": -0.4}, "barrier_eV": {"r²SCAN": 3.12, "PBEsol": 3.14, "RPBE": 2.87}, "top_over_the_element_eV": {"r²SCAN": 2.48, "PBEsol": 2.6, "RPBE": 2.47}, "end_over_start_eV": {"r²SCAN": 2.13, "PBEsol": 2.06, "RPBE": 1.89}, "log10_of_the_hop's_rate_per_s": {"100 °C": {"r²SCAN": -29.3, "PBEsol": -29.5, "RPBE": -25.9, "spread": 3.6}, "400 °C": {"r²SCAN": -10.2, "PBEsol": -10.3, "RPBE": -8.4, "spread": 1.9}}, "in_r²SCAN": {"start's_distance_from_the_void_Å": 0.1, "at_the_start": {"neighbours": {"Ta": {"count": 8, "shortest_Å": 2.58, "mean_Å": 2.63}}, "charge_e": -1.0, "volume_Å³": 15.3, "moment_μB": 0.0, "atoms_near": "Ta -0.43 0.04 -2.54; Ta 1.63 1.71 -1.06; Ta -1.57 -2.04 -0.39; Ta -0.22 2.24 1.33; Ta -2.19 0.43 1.37; Ta 1.44 -2.16 -0.49; Ta -0.35 -1.59 2.15; Ta 2.27 0.07 1.53; N 0.06 2.14 -2.50; Ta -1.43 2.85 -1.11; Ta -3.01 0.46 -1.71"}, "host_atoms_displaced_over_1_Å_at_the_start": {"N": 1}, "rise_in_the_cell's_pressure_on_insertion_GPa": 1.48, "estimated_change_at_a_relaxed_volume_eV": {"solution_energy": -0.05, "barrier": -0.09}, "at_the_top": {"neighbours": {"Ta": {"count": 8, "shortest_Å": 2.41, "mean_Å": 2.72}}, "charge_e": -0.75, "volume_Å³": 15.9, "moment_μB": 0.0, "atoms_near": "Ta -1.34 -1.36 -1.47; Ta 0.10 -0.99 2.24; Ta 0.93 2.20 -0.84; Ta 1.88 0.90 1.76; Ta 1.56 -1.25 -1.87; Ta -1.60 1.46 1.71; Ta -2.44 -1.25 1.06; N -1.06 2.79 -0.04; N 2.18 0.83 -1.94; Ta 0.25 -3.21 0.25; Ta -2.95 1.55 -0.68"}, "moving_most_across_the_top": "the guest", "at_the_end": {"neighbours": {"Ta": {"count": 10, "shortest_Å": 2.53, "mean_Å": 2.83}}, "charge_e": -0.76, "volume_Å³": 15.9, "moment_μB": 0.0}, "jump_Å": 3.85, "neighbours_left_behind": 6, "other_atoms_that_moved_over_1_Å": ["Ta 1.4"], "band": [[0.0, 0.0], [0.4, 0.44], [0.8, 1.1], [1.4, 2.27], [2.1, 2.92], [2.5, 3.04], [3.0, 2.88], [3.5, 2.47], [3.9, 2.1]], "other_bands'_tops_eV": ["3.37", "3.57", "2.08 (to no well)", "2.08 (to no well)", "2.97 (to no well)"], "moved_with_spin": false, "rise_in_the_cell's_pressure_from_start_to_top_GPa": 1.0}}, {"cell": 3, "solution_energy_eV": {"r²SCAN": 1.15, "PBEsol": 1.11, "RPBE": 1.23}, "barrier_eV": {"r²SCAN": 0.73, "PBEsol": 0.58, "RPBE": 0.57}, "top_over_the_element_eV": {"r²SCAN": 1.89, "PBEsol": 1.69, "RPBE": 1.8}, "end_over_start_eV": {"r²SCAN": 0.22, "PBEsol": 0.19, "RPBE": 0.16}, "log10_of_the_hop's_rate_per_s": {"100 °C": {"r²SCAN": 3.0, "PBEsol": 5.1, "RPBE": 5.3, "spread": 2.3}, "400 °C": {"r²SCAN": 7.7, "PBEsol": 8.8, "RPBE": 8.9, "spread": 1.2}}, "in_r²SCAN": {"start's_distance_from_the_void_Å": 0.4, "at_the_start": {"neighbours": {"Ta": {"count": 9, "shortest_Å": 2.39, "mean_Å": 2.73}}, "charge_e": -0.78, "volume_Å³": 14.6, "moment_μB": 0.0, "atoms_near": "Ta 0.10 1.00 -2.17; Ta 1.51 -0.46 1.89; Ta -0.87 -2.28 0.60; Ta -1.12 2.32 0.13; N -2.41 -0.86 1.05; Ta -2.56 -0.24 -1.15; Ta -0.96 0.06 2.68; Ta 2.20 -1.08 -1.45; N 0.75 -2.65 -0.80; Ta 2.36 1.65 0.21; Ta -0.55 -2.19 -2.33; N 0.84 3.16 0.55"}, "host_atoms_displaced_over_1_Å_at_the_start": {}, "rise_in_the_cell's_pressure_on_insertion_GPa": 1.79, "estimated_change_at_a_relaxed_volume_eV": {"solution_energy": -0.07, "barrier": -0.01}, "at_the_top": {"neighbours": {"Ta": {"count": 8, "shortest_Å": 2.46, "mean_Å": 2.7}}, "charge_e": -0.77, "volume_Å³": 15.4, "moment_μB": 0.0, "atoms_near": "Ta -0.17 0.24 -2.44; Ta 1.44 -0.56 1.93; Ta -1.25 2.22 0.20; Ta -0.87 -2.34 0.77; Ta 2.30 1.54 0.32; Ta 1.97 -1.41 -1.53; Ta -2.68 -0.38 -0.97; N -2.45 -0.96 1.20; Ta -1.01 -0.03 2.77; N 0.62 -2.91 -0.67; N 0.75 3.02 0.60; Ta -0.91 -2.72 -2.03"}, "moving_most_across_the_top": "Ta, 2.5 Å from the guest", "at_the_end": {"neighbours": {"Ta": {"count": 9, "shortest_Å": 2.52, "mean_Å": 2.8}}, "charge_e": -0.85, "volume_Å³": 16.9, "moment_μB": 0.0}, "jump_Å": 2.18, "neighbours_left_behind": 5, "other_atoms_that_moved_over_1_Å": ["Ta 1.9"], "band": [[0.0, 0.0], [0.0, 0.26], [0.2, 0.68], [0.3, 0.48], [0.5, 0.38], [1.0, 0.38], [1.4, 0.43], [1.9, 0.34], [2.2, 0.24]], "other_bands'_tops_eV": ["0.68", "1.06", "1.97 (unfinished)"], "moved_with_spin": false, "rise_in_the_cell's_pressure_from_start_to_top_GPa": 0.16}}], "run_times": ["a search for paths on the learned potential PET-MAD-S 1.6 (101 atoms): 3,085 s on 16 vCPUs (Intel Xeon).", "r²SCAN relaxations and elastic bands in our DFT code, for a guest in a void, 12 runs (101 atoms): 43 to 117 s each on one H100.", "searches for saddles and their ends with a learned potential, and not DFT, 6 runs (101 atoms): 61 to 140 s each on one shared H100.", "searches for lower electronic states, and single points in r²SCAN, PBEsol and RPBE, in our DFT code, 7 runs (100 to 101 atoms): 65 to 161 s each on one H100.", "r²SCAN relaxation of an element's crystal in our DFT code (2 atoms): 9 s on 8 vCPUs (AMD EPYC).", "PBEsol relaxation of an element's crystal in our DFT code (2 atoms): 6 s on 8 vCPUs (AMD EPYC).", "RPBE relaxation of an element's crystal in our DFT code (2 atoms): 7 s on 8 vCPUs (AMD EPYC).", "searches for lower electronic states, and single points in r²SCAN, PBEsol and RPBE, in our DFT code, 2 runs (100 atoms): 51 to 53 s each on one H200."]}